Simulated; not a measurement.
{"formula": "Na2HgOBr2", "space_group": "Cmcm", "property": "refractive index and optical absorption", "method": {"name": "r²SCAN+rVV10 by independent particles, moved to HSE06's gap, without excitons, local fields, phonons or spin–orbit coupling", "program": "dft", "known_error": "In our tests on 54 crystals with direct gaps over 1.2 eV, it missed the refractive index measured below the gap by 3% on average, while Abbe numbers were about a quarter too high, and absorption near the edge was often only half the measured."}, "notes": ["If p, d or f levels of Hg form a band edge, spin–orbit coupling mixes them, which can brighten a weak or forbidden transition, though not one that parity forbids, and can shrink the spread between polarisations.", "The remaining notes are on the crystal's structure and ground state.", "The gap in r²SCAN+rVV10 is typically 20 to 30% too narrow, by our tests.", "With spin–orbit coupling a gap in r²SCAN+rVV10 is usually too narrow, so it needn't be nearer the real one than the gap without."], "caution": "Some of these results are doubtful; see the notes after them.", "values": {"refractive_index_at_long_wavelengths": 1.77, "electronic_permittivity": 3.12, "refractive_index_at_589_nm": 1.81, "refractive_index_at_589_nm_by_polarisation": {"along a": 1.74, "along b": 1.82, "along c": 1.86}, "birefringence_at_long_wavelengths": 0.108, "birefringence_at_589_nm": 0.118, "abbe_number": 26, "onset_of_direct_absorption_at_1_per_μm_eV": 4.3, "onset_above_band_gap_eV": 0.29, "onset_of_direct_absorption_at_10_per_μm_eV": 5.07, "direct_absorption_at_589_nm_per_μm": 0, "efficiency_of_an_ideal_solar_cell_0.5_μm_thick_by_direct_absorption_percent": 0.0}, "structure": {"cell": {"a": 13.697, "b": 7.239, "c": 6.237}, "sites": [["Na", "8g", 0.1475, 0.326, 0.25], ["Hg", "4a", 0, 0, 0], ["O", "4c", 0, 0.1771, 0.25], ["Br", "8g", 0.1523, 0.7176, 0.25]], "relaxed_in": "r²SCAN+rVV10", "starting_structure": "a calculated one from the Alexandria database"}, "ground_state": {"method": "r²SCAN+rVV10", "program": "dft", "energy_above_hull_meV_per_atom": 60, "magnetic_order": "none"}, "notes_on_the_results": {"notes": ["Every transition is moved up by 0.84 eV, which makes the least direct gap 4.12 eV, as in HSE06. The band gap in HSE06 is 4.01 eV, and without phonons nothing is absorbed between the two.", "The transition across r²SCAN+rVV10's least direct gap, at Γ, is forbidden or nearly so: its Kane energy 2|p|²/m is under 0.01 eV. The first transition at that point whose mean Kane energy is 1 eV or more lies 0.21 eV higher.", "Some polarisation reaches 1 per μm at 4.28 eV, and at 4.40 eV all of them do, a spread of 0.12 eV. By axis, it is first reached at 4.29 eV along a, 4.28 eV along b and 4.40 eV along c.", "Up to 11 eV, the mean ε₂, smoothed by 0.1 eV, has 5 peaks, of which the lowest in energy and the most prominent are 1.5 at 5.6 eV, 4.4 at 7.5 eV, 3.9 at 9.5 eV and 4.0 at 10.3 eV.", "Spin–orbit coupling, which is left out, narrows the least direct gap by 0.07 eV, and may move the onsets by as much.", "The onsets share the error of HSE06's gap. In our tests on crystals other than halides to which it gave 4 to 6 eV, HSE06 missed 14 measured band gaps by 0.4 eV on average, nearly always too narrow, and 28 edges of absorption by as much, either way."]}, "run_times": {"this_property": ["HSE06 single point with band energies (12 atoms, 3×3×3 k-mesh, bands at 8 k-points): 26 s on 16 vCPUs (Intel Xeon).", "r²SCAN+rVV10 single point with independent-particle optics (12 atoms, 48 k-points, 115 bands, k·p interpolation between the k-points): 1.8 min on 4 vCPUs (Intel Xeon).", "r²SCAN+rVV10 single point with independent-particle optics (12 atoms, 48 k-points, 1 k-point for the optics, 25 empty bands): 29 s on 4 vCPUs (Intel Xeon).", "Together these used 16 vCPU-minutes."]}}